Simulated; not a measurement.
{"material": "amorphous Sn₆₉Si₂₃In₈ oxide", "nominal_atomic_percent": {"In": 2.7, "O": 66.22, "Si": 7.77, "Sn": 23.31}, "how_its_cells_were_made": "The learned potential PET-MAD-S 1.6 cooled 6 melts of about 99 atoms (starting temperature 3400 to 3900 K) at 75 to 85 K/ps, with its pressure corrected to DFT's, to 45% of their starting temperature, and then to 300 K in a few ps. VASP, in r²SCAN+rVV10 without spin, then relaxed each glass's atoms and volume at 0 K. Springs kept the hot anions from pairing. So fast a quench leaves more disorder than a real glass has, and the composition may really crystallise or unmix.", "cell": "Number 5 of 6. One cell's values scatter about the glass's.", "atoms_in_the_cell": {"In": 4, "O": 66, "Si": 7, "Sn": 23}, "structure": {"method": "A learned potential's quench, last relaxed in r²SCAN+rVV10 by our DFT code.", "cubic_cell_side_angstrom": 10.827, "positions_angstrom": {"In": [[4.04, 9.13, 9.62], [6.38, 7.1, 7.51], [7.85, 7.6, 3.01], [7.59, 3.89, 0.6]], "O": [[9.92, 3.49, 1.18], [5.63, 0.89, 3.2], [10.12, 5.91, 6.94], [3.11, 0.42, 2.37], [9.29, 3.6, 4.53], [9.11, 0.03, 7.52], [4.23, 5.55, 10.54], [10.56, 3.85, 8.46], [8.01, 2.65, 6.58], [6.0, 2.15, 8.33], [4.67, 9.1, 3.08], [3.95, 10.75, 5.01], [0.21, 10.45, 1.62], [4.04, 7.94, 0.74], [2.6, 1.43, 6.41], [3.49, 2.45, 3.78], [2.61, 3.66, 7.48], [0.96, 0.93, 8.36], [2.83, 8.97, 7.4], [5.14, 10.5, 0.37], [3.62, 7.77, 4.86], [0.17, 1.99, 3.45], [5.73, 8.39, 6.06], [1.48, 7.97, 1.28], [9.5, 1.25, 10.81], [4.93, 2.6, 6.0], [2.25, 6.36, 7.4], [8.35, 4.97, 2.48], [6.3, 2.38, 0.82], [6.61, 0.12, 6.69], [6.74, 8.19, 1.36], [7.37, 0.38, 9.74], [6.65, 4.28, 4.5], [9.95, 5.57, 10.44], [9.49, 7.44, 1.66], [1.78, 9.15, 3.47], [8.92, 0.87, 4.56], [7.2, 5.56, 10.21], [8.25, 3.36, 9.37], [3.93, 5.03, 4.94], [0.81, 10.41, 5.96], [8.26, 7.36, 8.63], [1.16, 7.59, 5.49], [1.92, 4.96, 9.61], [2.45, 7.66, 9.58], [4.16, 0.25, 8.67], [5.13, 5.01, 7.74], [8.5, 6.21, 4.61], [1.24, 2.19, 0.19], [8.78, 8.56, 6.4], [7.54, 5.38, 7.1], [1.21, 5.06, 1.18], [3.26, 5.99, 2.59], [0.05, 2.1, 6.07], [9.3, 9.47, 10.25], [1.42, 4.53, 5.27], [6.92, 9.32, 4.02], [9.57, 8.72, 4.03], [2.51, 10.21, 10.67], [3.76, 2.53, 9.93], [0.34, 8.23, 8.08], [8.03, 10.59, 1.53], [5.58, 7.83, 9.28], [5.96, 5.23, 1.63], [5.94, 6.92, 3.87], [0.27, 6.36, 3.51]], "Si": [[5.22, 8.27, 4.49], [9.96, 2.1, 4.7], [8.56, 10.76, 0.02], [8.2, 4.68, 4.11], [1.88, 7.79, 8.07], [4.06, 0.94, 3.56], [1.05, 0.98, 6.73]], "Sn": [[5.85, 6.79, 0.21], [5.54, 1.38, 10.18], [10.21, 5.58, 1.79], [0.37, 3.94, 10.38], [2.33, 1.08, 9.74], [9.39, 8.98, 8.36], [5.05, 5.21, 3.32], [10.02, 7.24, 5.42], [8.05, 10.23, 5.52], [2.21, 6.24, 4.32], [8.76, 5.36, 8.76], [0.02, 8.72, 2.48], [3.74, 4.39, 8.99], [10.67, 1.53, 1.57], [3.05, 3.26, 5.51], [4.76, 0.76, 6.8], [8.08, 1.64, 8.25], [2.94, 9.39, 1.77], [2.36, 9.3, 5.41], [6.19, 10.13, 2.1], [2.55, 6.43, 0.47], [0.96, 4.87, 7.27], [6.4, 3.78, 6.71]]}}, "density": {"method": "The volume that VASP's r²SCAN+rVV10 gave after the learned potential's quench.", "known_error": "It was 4% from the measured density (root mean square) in 45 oxide glasses and dense films.", "g_per_cm3": 5.81}, "thermal_conductivity": {"method": "Calculated by the harmonic theory of Allen and Feldman, in r²SCAN+rVV10 without spin, by our plane-wave PAW DFT code. That relaxed the cell's atoms again at its volume, to 0.003 eV/Å, and found its force constants by perturbation theory, at 500 eV and Γ. They were interpolated to 4×4×4 wavevectors, with the long-ranged forces of the Born charges. A mode's diffusivity sums its couplings to the others by the heat flux, and we gave that sum's delta function a Gaussian's standard deviation of 1.2 meV, which is four spacings of the lower half of the modes. The modes have Bose–Einstein statistics, and the structure is frozen at every temperature. Anharmonicity, the long free paths of sound waves, any electrons' heat and a film's interfaces are left out.", "known_error": "It usually reads low, and it failed its check on films. For about 55 bulk oxide glasses at room temperature, it gave a median 0.8 of the measured value, and 0.65 to 1.1 for eight in ten. About a quarter of those were measured as diffusivities, which we multiplied by our own heat capacities. For 19 oxide and nitride films the median was 0.8 too, but that range was 0.5 to 1.6, and it predicted the changes between one laboratory's films no better than assuming none. In–Zn and In–Ga–Zn oxides read 0.45 to 0.75, and no oxide of Hf or Zr could be checked. Other temperatures are nearly unchecked, and the cold values can be much lower still, as Si₃N₄'s was at 100 K.", "at_300_k_w_per_m_k": 0.738, "along_x_y_and_z_at_300_k_w_per_m_k": [0.778, 0.724, 0.711], "by_temperature_w_per_m_k": {"100 K": 0.402, "150 K": 0.535, "200 K": 0.627, "250 K": 0.692, "300 K": 0.738, "400 K": 0.796, "500 K": 0.828, "600 K": 0.848}}, "dielectric_response": {"method": "Perturbation theory in r²SCAN+rVV10 by our DFT code, on a shifted 2×2×2 mesh, with the ions' part from the harmonic modes at Γ. One soft mode can dominate that part in a cell.", "known_error": "These weren't themselves checked against measurements. In 356 oxide cells both constants were a median 2% above those of a method in VASP, whose static constant erred by about 25% against measured oxides. That one was 1.6 to 1.8 times too high for five of nine films with much La or Zr, and only 0.4 to 0.6 of the four highest measured constants, those of Nb₂O₅, SrTa₂O₆, LaLuO₃ and a bismuth borate.", "electronic_dielectric_constant": 3.89, "static_dielectric_constant": 14.1, "mean_born_charges_e": {"In": 3.31, "O": -1.99, "Si": 3.5, "Sn": 4.07}}, "run_times": ["r²SCAN+rVV10 relaxation, perturbation theory with a field and Allen–Feldman sums in our DFT code (100 atoms): 634 s on 16 vCPUs (AMD EPYC)."]}